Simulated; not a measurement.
{"formula": "RhTi2Te4", "space_group": "C2/m", "property": "magnetic ordering temperature, exchange couplings and magnons", "method": {"name": "r²SCAN linear response, with a classical Monte Carlo", "program": "The DFT code and UppASD 6.0.2"}, "notes": ["The spins are turned slightly, with all the electrons free to relax, and the energy is mapped on E = −Σ J e·e over pairs of unit vectors, so a positive J favours parallel spins.", "The Curie–Weiss temperature is much rougher than an ordering temperature, and can have the wrong sign where couplings compete.", "A coupling's neighbours are the number of such pairs that an atom of its first site has, on average.", "The values leave out spin–orbit coupling."], "caution": "Some of these results are doubtful; see the notes after them.", "structure": {"cell": {"a": 14.064, "b": 3.887, "c": 6.796, "beta": 117.07}, "sites": [["Rh", "2a", 0, 0, 0], ["Ti", "4i", 0.2543, 0, 0.2862], ["Te", "4i", 0.1085, 0, 0.4469], ["Te", "4i", 0.3709, 0, 0.0306]], "relaxed_in": "r²SCAN", "starting_structure": "a calculated one from the Open Quantum Materials Database"}, "values": {"neel_temperature_K": 146, "mean_field_temperature_K": 224, "curie_weiss_temperature_K": 14, "model_keeps_the_order": true, "magnon_bandwidth_meV": 167, "fastest_magnon_speed_km_per_s": 51, "mean_spins_with_what_they_induce_μB": {"Ti": 0.89}, "chief_couplings": [{"pair": "Ti–Ti", "distance_Å": 3.54, "neighbours": 2, "spins": "parallel", "J_meV": 7.8}, {"pair": "Ti–Ti", "distance_Å": 3.89, "neighbours": 2, "spins": "parallel", "J_meV": 5.9}, {"pair": "Ti–Ti", "distance_Å": 4.3, "neighbours": 2, "spins": "opposed", "J_meV": -13.3}, {"pair": "Ti–Ti", "distance_Å": 6.54, "neighbours": 2, "spins": "parallel", "J_meV": -1.5}, {"pair": "Ti–Ti", "distance_Å": 7.48, "neighbours": 2, "spins": "opposed", "J_meV": -2.0}, {"pair": "Ti–Ti", "distance_Å": 7.48, "neighbours": 4, "spins": "opposed", "J_meV": 0.5}, {"pair": "Ti–Ti", "distance_Å": 7.83, "neighbours": 4, "spins": "opposed", "J_meV": -0.8}, {"pair": "Ti–Ti", "distance_Å": 9.79, "neighbours": 1, "spins": "parallel", "J_meV": 2.2}, {"pair": "Ti–Ti", "distance_Å": 9.79, "neighbours": 2, "spins": "opposed", "J_meV": 0.5}]}, "ground_state": {"method": "r²SCAN", "program": "dft", "energy_above_hull_meV_per_atom": 59, "magnetic_order": "antiferromagnetic"}, "notes_on_the_results": {"notes": ["In this calculation it is a metal.", "All of one atom's couplings add up to: Ti +57.8 meV. In such a sum each counts as positive where it favours this order. The model fades them out between 12 and 24 Å, and each sum is of the faded ones, though the chief couplings are given whole. In the model, parallel spins lie 27 meV per spin above this order, with the structure held.", "In the model this order is stable against every small turn, so no spiral, canting or other order lies lower.", "Moments this small change their size as they turn, which the model leaves out, so the temperatures may be wrong by a factor of two or more.", "The magnons are from linear spin-wave theory without anisotropy. The long waves' speed in the slowest direction couldn't be settled. The higher magnons would be broadened by the electrons' spin flips. The model holds these small moments at a fixed size, so its magnons may be far off.", "The response is on a k-mesh of 320 points, with a smearing of 0.1 eV.", "A metal's distant couplings converge slowly. In our test on 142 metals of up to 16 atoms, by the force theorem, a k-mesh 1.5 times as fine, with the couplings faded out by 36 Å, changed the mean-field temperature by a median 1%. It changed those stiffnesses and magnon speeds that we would give as values by a median 3%, and one in ten by over 14%, and it reversed the order's stability against small turns in 9 of the metals.", "The remaining notes are on the crystal's structure and ground state.", "Only some starts reach its moments, and DFT often gives such a metal moments that the real one lacks, so this one's may not be real."]}, "run_times": {"this_property": ["r²SCAN single point (14 atoms, 54 k-points, spin-polarised, light settings): 33 s on 4 vCPUs (AMD EPYC).", "r²SCAN single point with exchange couplings (14 atoms, 320 k-points, spin-polarised): 8.8 min on 16 vCPUs (Intel Xeon).", "UppASD, classical Heisenberg Monte Carlo temperature scan with the model's ground state and spin waves (4 spins and 1,384 couplings per cell, supercells of some thousands of spins): 5.7 min on 2 vCPUs (AMD EPYC).", "Together these used 2.6 vCPU-hours."]}}